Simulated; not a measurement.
{"formula": "Sr2ZnRuO5", "space_group": "Cmc2_1", "property": "magnetic ordering temperature, exchange couplings and magnons", "method": {"name": "r²SCAN fit to collinear orders' energies, with a classical Monte Carlo", "program": "The DFT code and UppASD 6.0.2", "known_error": "On insulators in our tests, it came within a quarter of the measured ordering temperature for 8 of 17, and was mostly too high."}, "notes": ["These values belong to the calculated collinear order, which may well not be the real one, and another order would have others.", "The couplings are from the energies of collinear orders, with the relaxed crystal held. 16 runs were made, in cells of up to 54 atoms. The k-meshes have 48 to 144 points.", "The model leaves out anisotropy, which can hold a collinear order against a small gain.", "The Curie–Weiss temperature is much rougher than an ordering temperature, and can have the wrong sign where couplings compete.", "A coupling's neighbours are the number of such pairs that an atom of its first site has, on average.", "With the same couplings, quantum spins S would have mean-field and Curie–Weiss temperatures (S + 1)/S times as large as these classical ones.", "The remaining notes are on the crystal's structure and ground state.", "r²SCAN can choose the wrong magnetic order, or give one to a crystal that really has none."], "caution": "Some of these results are doubtful; see the notes after them.", "structure": {"cell": {"a": 3.313, "b": 14.078, "c": 10.117}, "sites": [["Sr", "4a", 0, 0.1112, 0], ["Sr", "4a", 0, 0.1312, 0.3967], ["Zn", "4a", 0, 0.4577, 0.2346], ["Ru", "4a", 0, 0.2152, 0.6797], ["O", "4a", 0, 0.071, 0.6488], ["O", "4a", 0, 0.2823, 0.0563], ["O", "4a", 0, 0.3016, 0.3046], ["O", "4a", 0, 0.3507, 0.6919], ["O", "4a", 0, 0.4991, 0.91]], "relaxed_in": "r²SCAN", "starting_structure": "a calculated one from the Alexandria database"}, "values": {"neel_temperature_K": null, "mean_field_temperature_K": null, "curie_weiss_temperature_K": -87, "model_keeps_the_order": false, "magnon_bandwidth_meV": null, "mean_spins_with_what_they_induce_μB": {"Ru": 2.0}, "chief_couplings": [{"pair": "Ru–Ru", "distance_Å": 3.31, "neighbours": 2, "spins": "opposed", "J_meV": -11.1}, {"pair": "Ru–Ru", "distance_Å": 5.41, "neighbours": 4, "spins": "half opposed", "J_meV": 0.02}, {"pair": "Ru–Ru", "distance_Å": 6.63, "neighbours": 2, "spins": "parallel", "J_meV": -0.33}, {"pair": "Ru–Ru", "distance_Å": 7.16, "neighbours": 4, "spins": "half opposed", "J_meV": 0.16}, {"pair": "Ru–Ru", "distance_Å": 8.56, "neighbours": 4, "spins": "parallel", "J_meV": -0.11}]}, "ground_state": {"method": "r²SCAN", "program": "dft", "energy_above_hull_meV_per_atom": 63, "magnetic_order": "antiferromagnetic"}, "notes_on_the_results": {"notes": ["They are fitted to E = −Σ J e·e over pairs of unit vectors, so a positive J favours parallel spins. There are 6 couplings, out to 8.6 Å, which take in those of longer bonds. Of the couplings, 1 is too small to tell from none, and taken as none. The fit misses the energies by 0.04 meV per spin, where those energies span 22 meV per spin.", "All of one atom's couplings add up to: Ru +21.0 meV. In such a sum each counts as positive where it favours this order. In the model, parallel spins lie 22 meV per spin above this order, with the structure held.", "Cooled in UppASD, the model ends in a spiral or canted state, 0.43 meV per spin below this order. That gain is 4.0% of the cooled state's energy. In that state the Ru–Ru pairs at 7.16 Å that are opposed in this order have a mean cosine of −0.07, and the Ru–Ru pairs at 8.56 Å that are parallel in this order have a mean cosine of −1.00.", "In a classical Monte Carlo (UppASD) the cooled state orders at 11 K, against 85 K in mean field. Since that state isn't the collinear order that was calculated, neither of its temperatures is given as a value. In one direction its order has next to no stiffness, since its layers or chains are hardly coupled or since couplings cancel, and a lone layer or chain of such spins never quite orders. So the Monte Carlo's figure is only an estimate: the temperature at which the order spreads across the finite sample that was simulated, or across one of its layers. Whether and where the real crystal orders would depend on its anisotropy and on quantum fluctuations, which are left out.", "The remaining notes are on the crystal's structure and ground state.", "Without a U, the gap in r²SCAN of a compound with moments on an open d shell can be several times too narrow.", "The ground state leaves out spin–orbit coupling, which is strong on Ru, and can change or remove the moments, and with them the order and any gap."]}, "run_times": {"this_property": ["r²SCAN single point, 13 runs (spin-polarised): from 1.7 min (18 atoms, 144 k-points) to 14 min (54 atoms, 48 k-points) on 4 vCPUs (Intel Xeon), summing to 88 min.", "r²SCAN single point, 3 runs (54 atoms, 48 k-points, spin-polarised): 2.4 to 3.7 min each on 16 vCPUs (Intel Xeon), summing to 9.0 min.", "UppASD, classical Heisenberg Monte Carlo temperature scan with the model's ground state (4 spins and 32 couplings per cell, supercells of some thousands of spins): 76 s on 16 vCPUs (AMD EPYC).", "Together these used 8.6 vCPU-hours."]}}